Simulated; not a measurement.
{"formula": "Sr3Ga8Ti3O20", "space_group": "P-1", "property": "a calculation that gave no result", "of": {"calculation": "a slab", "settings": {"faces": 3, "most_electrons": 3000, "hybrid_electrons": 1200, "states": true, "thickness": 12, "hybrid": true}, "face": "(0 1 1)", "cut": "2 of 2"}, "method": {"name": "a slab, for the crystal as relaxed in r²SCAN+U (U = 1.4 eV on Ti)", "program": "dft"}, "notes": ["The remaining notes are on the crystal's structure and ground state.", "The crystal's structure is within 0.1 Å of space group C2/m.", "r²SCAN+U can choose the wrong magnetic order, or give one to a crystal that really has none.", "A U can give moments to a compound with one d electron that really has none, as it does the metal SrVO₃, and VO₂, whose ions really pair.", "With a U, an order of the d orbitals can distort a crystal far more than it really does."], "caution": "Some of these results are doubtful; see the notes after them.", "structure": {"cell": {"a": 5.132, "b": 9.773, "c": 9.831, "alpha": 73.65, "beta": 75.32, "gamma": 75.4}, "sites": [["Sr", "1a", 0, 0, 0], ["Sr", "2i", 0.2877, 0.7211, 0.7243], ["Ga", "2i", 0.1679, 0.5766, 0.1409], ["Ga", "2i", 0.1693, 0.1404, 0.5759], ["Ga", "2i", 0.3437, 0.0118, 0.2788], ["Ga", "2i", 0.3481, 0.2786, 0.0101], ["Ti", "1g", 0, 0.5, 0.5], ["Ti", "2i", 0.4932, 0.3651, 0.6353], ["O", "2i", 0.01, 0.7164, 0.997], ["O", "2i", 0.0144, 0.9956, 0.7155], ["O", "2i", 0.0954, 0.6943, 0.4563], ["O", "2i", 0.0985, 0.4612, 0.6951], ["O", "2i", 0.3543, 0.1245, 0.3956], ["O", "2i", 0.3554, 0.3958, 0.1235], ["O", "2i", 0.3893, 0.4371, 0.4297], ["O", "2i", 0.4211, 0.67, 0.1654], ["O", "2i", 0.4307, 0.1658, 0.6644], ["O", "2i", 0.4969, 0.9062, 0.9045]], "relaxed_in": "r²SCAN+U (U = 1.4 eV on Ti)", "starting_structure": "a calculated one from the Materials Project"}, "ground_state": {"method": "r²SCAN+U", "program": "dft", "energy_above_hull_meV_per_atom": 48, "magnetic_order": "antiferromagnetic", "kind_of_order_is_decided_in_this_method": false}, "notes_on_the_results": {"notes": ["Those differ slightly, which adds to the error of any difference between the runs, and can by itself fail a check.", "The slab of (0 1 1) gave no values. A run needed more time or memory than it was given.", "The remaining notes are on the crystal's structure and ground state.", "The crystal's relaxation began in space group C2/m with 34 atoms in the primitive cell, and didn't keep that symmetry.", "Against the structure on which the magnetic orders were first compared, the lowest one's relaxation strains the crystal by up to 1.2% and shifts atoms by up to 0.11 Å."]}, "run_times": {"this_calculation": ["The learned potential PET-OMat, first guess at the structure, which DFT may not use (68 atoms): 18 s on 4 vCPUs (AMD EPYC).", "The learned potential PET-OMat, screening and relaxations of candidate slabs, 6 runs: from 9 s (at most 96 atoms) to 10 min (at most 200 atoms, 6 faces) on 16 vCPUs (AMD EPYC), summing to 22 min.", "r²SCAN+U single point, 2 runs (204 atoms, 9 k-points, spin-polarised, cell with vacuum): 2.0 to 2.3 h each on 32 vCPUs (Intel Xeon).", "r²SCAN+U single point, 18 runs (spin-polarised): from 65 s (68 atoms, 36 k-points) to 79 min (204 atoms, 9 k-points, cell with vacuum) on 16 vCPUs, summing to 6.5 h.", "r²SCAN+U single point, 8 runs (spin-polarised, cell with vacuum): from 26 min (136 atoms, 36 k-points) to 2.4 h (204 atoms, 36 k-points) on 32 vCPUs, summing to 10 h.", "r²SCAN+U relaxation in a fixed cell, 9 runs (spin-polarised): from 9.5 min (68 atoms, 36 k-points, 16 steps) to 88 min (136 atoms, 9 k-points, cell with vacuum, 11 steps) on 16 vCPUs, summing to 6.0 h.", "r²SCAN+U relaxation in a fixed cell, 4 runs (spin-polarised, cell with vacuum): from 12 min (136 atoms, 16 k-points, 2 steps) to 62 min (204 atoms, 9 k-points, 10 steps) on 32 vCPUs, summing to 2.5 h.", "r²SCAN+U single point with band energies, 4 runs (spin-polarised): from 39 s (68 atoms, 12 k-points, bands at 1 k-point) to 46 min (204 atoms, 9 k-points, bands at 14 k-points, cell with vacuum) on 16 vCPUs, summing to 81 min.", "r²SCAN+U single point, with its SCF unconverged, 3 runs (204 atoms, 9 k-points, spin-polarised, cell with vacuum): 2.2 to 5.0 h each on 32 vCPUs (Intel Xeon), summing to 9.5 h.", "r²SCAN+U single point, out of memory, 2 runs (204 atoms, 9 k-points, spin-polarised, cell with vacuum): 43 s each on 32 vCPUs (Intel Xeon).", "r²SCAN+U single point, unfinished (204 atoms, 30 k-points, spin-polarised, cell with vacuum): 2.1 h on 32 vCPUs (Intel Xeon).", "HSE06 single point with band energies (68 atoms, 8 k-points, bands at 3 k-points, spin-polarised): 2.9 min on 32 vCPUs (AMD EPYC).", "Together these used 1153 vCPU-hours."]}}